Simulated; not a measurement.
{"formula": "Li2BaCoO4", "space_group": "I-42m", "property": "band gap", "method": {"name": "HSE06, without phonons or spin–orbit coupling", "program": "dft", "known_error": "In our tests on 44 magnetic insulators of 3d metals, HSE06 missed the measured gap, mostly an edge of absorption, by 0.7 eV on average, and was usually too wide."}, "notes": ["The least direct gap is taken within one spin.", "Excitations within a partly filled d shell can absorb light far below this gap.", "Coordinates of k are in the reciprocal axes of the conventional cell.", "The remaining notes are on the crystal's structure and ground state.", "r²SCAN+U can choose the wrong magnetic order, or give one to a crystal that really has none."], "structure": {"cell": {"a": 5.397, "c": 7.118}, "sites": [["Li", "4d", 0, 0.5, 0.25], ["Ba", "2a", 0, 0, 0], ["Co", "2b", 0, 0, 0.5], ["O", "8i", 0.1886, 0.1886, 0.3472]], "relaxed_in": "r²SCAN+U (U = 2.3 eV on Co)", "starting_structure": "a calculated one from the Alexandria database"}, "values": {"band_gap_eV": 2.75, "gap_type": "indirect", "valence_top_at": "zone-boundary point k = (0.5, 0.5, 0)", "conduction_bottom_at": "zone-boundary point k = (0, 0, 1)", "least_direct_gap_eV": 2.94, "least_direct_gap_at": "zone-boundary point k = (0.5, 0.5, 0)", "sizes_of_the_largest_moments_within_atomic_spheres_μB": {"Co": 3.1, "O": 0.36}}, "ground_state": {"method": "r²SCAN+U", "program": "dft", "energy_above_hull_meV_per_atom": 71, "band_gap_eV": 1.79, "magnetic_order": "ferromagnetic"}, "notes_on_the_results": {"notes": ["Both edges belong to the minority spin."]}, "run_times": {"this_property": ["HSE06 single point with band energies (8 atoms, 75 k-points, bands at 4 k-points, spin-polarised): 16 s on 16 vCPUs (Intel Xeon)."]}}